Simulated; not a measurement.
{"formula": "Ag15InGa4", "space_group": "P4/mmm", "property": "Bader charges", "method": {"name": "r²SCAN, with Bader's analysis of the density", "program": "our DFT code", "known_error": "In our tests on over 100 crystals, our DFT code's and VASP's mean charges of an element differed by 0.01 e in the median, and by about 0.3 e at most, in perchlorates, where our DFT code's match a calculation with all the electrons."}, "notes": ["Sites are numbered by element in the order of the structure's list, and are given only where an element's atoms differ by 0.05 e or more.", "A Bader charge is not an oxidation state: in a salt it's usually smaller, and in an alloy it also counts how the atoms share the space.", "Our own script averages the atoms' charges, and gives any maximum of the density on a bond between two like atoms of a non-metal or metalloid to those atoms.", "Electrons between the atoms, as in an electride, count as an atom's unless the density has a maximum there."], "structure": {"cell": {"a": 4.096, "c": 20.533}, "sites": [["Ag", "1a", 0, 0, 0], ["Ag", "2e", 0, 0.5, 0.5], ["Ag", "2g", 0, 0, 0.2042], ["Ag", "2g", 0, 0, 0.4013], ["Ag", "4i", 0, 0.5, 0.1054], ["Ag", "4i", 0, 0.5, 0.3027], ["In", "1c", 0.5, 0.5, 0], ["Ga", "2h", 0.5, 0.5, 0.2038], ["Ga", "2h", 0.5, 0.5, 0.4015]], "relaxed_in": "r²SCAN", "starting_structure": "a calculated one from the Alexandria database"}, "values": {"mean_charges_e": {"Ag": -0.1, "In": 0.44, "Ga": 0.25}, "charges_of_unlike_sites_e": {"Ag1": -0.16, "Ag2": -0.09, "Ag3": -0.09, "Ag4": -0.08, "Ag5": -0.11, "Ag6": -0.09}, "mean_basin_volumes_Å3": {"Ag": 17.6, "In": 18.2, "Ga": 15.7}}, "ground_state": {"method": "r²SCAN", "program": "our DFT code", "energy_above_hull_meV_per_atom": 36, "magnetic_order": "none"}, "run_times": {"this_property": ["Our DFT code, r²SCAN single point with Bader charges (20 atoms, 676 k-points): 67 s on 16 vCPUs (Intel Xeon)."]}}